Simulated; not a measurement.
{"formula": "Sr2La4Bi3N2", "space_group": "I4/mmm", "property": "plasma frequency and Fermi velocity", "method": {"name": "r²SCAN+rVV10", "program": "The DFT code and BoltzTraP2 26.3.1", "known_error": "In our tests on 28 metals, its plasma frequencies missed the measured ones by 13% in the median and were mostly too high, most of all in the magnets Fe and FeSn, at 1.7 and 2.6 times the measured."}, "notes": ["BoltzTraP2 interpolated the bands from 198 irreducible k-points. The sums over the Fermi surface are at 300 K, without spin–orbit coupling. The plasma frequency is Drude's, unscreened. All electrons are taken to have one mean free path λ, which isn't calculated. Correlations that make electrons heavier are left out."], "values": {"plasma_frequency_eV": 1.77, "rms_fermi_velocity_1e5_m_per_s": 3.55, "resistivity_times_mean_free_path_1e-16_ohm_m2": 59.8, "lowest_plasma_frequency_eV": 0.47, "highest_plasma_frequency_eV": 2.14, "resistivity_times_mean_free_path_along_best_axis_1e-16_ohm_m2": 40.8, "resistivity_times_mean_free_path_along_worst_axis_1e-16_ohm_m2": 859}, "structure": {"cell": {"a": 4.982, "c": 26.903}, "sites": [["Sr", "4e", 0, 0, 0.3043], ["La", "8g", 0, 0.5, 0.0856], ["Bi", "2a", 0, 0, 0], ["Bi", "4e", 0, 0, 0.1761], ["N", "4e", 0, 0, 0.4003]], "relaxed_in": "r²SCAN+rVV10", "starting_structure": "a calculated one from the Alexandria database"}, "ground_state": {"method": "r²SCAN+rVV10", "program": "dft", "energy_above_hull_meV_per_atom": 71, "magnetic_order": "none"}, "notes_on_the_results": {"notes": ["The plasma frequency is 2.14 eV in the ab plane and 0.47 along c, with a root mean square of 1.77. On their own k-mesh, these sums have 0.29 states per eV and atom at the Fermi level.", "The resistivity times λ is 40.8 × 10⁻¹⁶ Ω m² in the ab plane and 859 along c, with a harmonic mean of 59.8."]}, "run_times": {"this_property": ["r²SCAN+rVV10 single point with band energies, 5 runs (11 atoms, 128 k-points): from 10 s (bands at 35 k-points) to 60 s (bands at 320 k-points) on 16 vCPUs (Intel Xeon), summing to 3.1 min.", "BoltzTraP2, band interpolation and Boltzmann transport, 3 runs (11 atoms, 3 bands): from 3 s (35 irreducible k-points) to 4 s (198 irreducible k-points) on 4 vCPUs (AMD EPYC), summing to 10 s.", "Together these used 50 vCPU-minutes."]}}